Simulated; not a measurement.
{"formula": "ZrCu2", "space_group": "P6/mmm", "property": "relaxed structure and formation energy", "method": {"name": "r²SCAN", "program": "dft", "known_error": "On alloys and other crystals with few anions or none in our tests, it missed measured formation enthalpies by 0.05 eV per atom and volumes by 1.5% on average. Its competing phases and elements may have used any of our builds. Put on one zero, their energies agreed within 0.13 meV per atom in nine of ten, but about one magnetic run in fifty ended in another state."}, "notes": ["A learned potential took the relaxation's first steps, and DFT finished it. No distortion of lower symmetry was looked for, except any that an order of spins or orbitals brings, so the crystal may be unstable against one.", "The hull is built from a list of measured and predicted phases of these elements, in the same method. Most of those were relaxed by a learned potential and then loosely by DFT, which in a few left the potential's cell as it was.", "In our tests the cohesive energies of 22 transition metals missed by 0.4 eV per atom on average, and a compound carries its elements' errors in proportion.", "The states at the Fermi level are averaged over about 0.1 eV.", "The formation energy is relative to ω-Zr (lower in r²SCAN than its usual form) and fcc Cu."], "caution": "Some of these results are doubtful; see the notes after them.", "values": {"formation_energy_eV_per_atom": -0.159, "energy_above_hull_meV_per_atom": 22, "cohesive_energy_eV_per_atom": 4.65, "band_gap_eV": 0.0, "states_at_fermi_level_per_eV_per_atom": 0.43, "unenhanced_sommerfeld_coefficient_mJ_per_K2_per_mol_of_atoms": 1.02, "density_g_per_cm3": 7.99, "volume_Å3_per_atom": 15.13, "magnetic_order": "none", "dimensions_of_bonding": 3, "is_polar": false, "nearest_neighbours_Å": {"Cu–Cu": 2.46, "Zr–Cu": 2.85}, "neighbours": {"Zr": "12 Cu at 2.85 Å and 2 Zr at 2.89 Å", "Cu": "5 Cu (3 at 2.46 and 2 at 2.89 Å) and 6 Zr at 2.85 Å"}, "lowest_mixture_of_other_formulas": [{"formula": "Zr3Cu8", "space_group": "Pnma", "share_of_atoms": 0.564, "formation_energy_eV_per_atom": -0.181, "structure_is_from": "the Materials Project"}, {"formula": "Zr7Cu10", "space_group": "Cmce", "share_of_atoms": 0.436, "formation_energy_eV_per_atom": -0.183, "structure_is_from": "the Materials Project"}], "energy_above_that_mixture_meV_per_atom": 22}, "structure": {"cell": {"a": 4.262, "c": 2.885}, "sites": [["Zr", "1a", 0, 0, 0], ["Cu", "2d", "1/3", "2/3", 0.5]], "relaxed_in": "r²SCAN", "before_relaxation": {"source": "a calculated one from the Alexandria database", "space_group": "P6/mmm", "cell": {"a": 4.313, "c": 2.892}, "sites": [["Zr", "1a", 0, 0, 0], ["Cu", "2d", "1/3", "2/3", 0.5]]}}, "notes_on_the_results": {"notes": ["Another structure of this formula, one from the Materials Project in space group Cmcm, lies 44 meV per atom above the crystal.", "Not all of this formula's structures in our list were calculated, and another may lie nearer to the crystal in energy than the one that is 44 meV per atom higher.", "The relaxed crystal is itself among the listed phases, one from Alexandria.", "No lower state came from starting with parallel or opposed spins. The first, coarse run had moments, which died in the relaxation."]}, "run_times": {"relaxation_and_ground_state": ["The learned potential PET-MAD, first guess at the structure, which DFT may not use (3 atoms): 15 s on 4 vCPUs (AMD EPYC).", "r²SCAN single point, 8 runs: from 4 s (3 atoms, 768 k-points, light settings) to 15 s (6 atoms, 384 k-points, spin-polarised, light settings) on 4 vCPUs (AMD EPYC), summing to 62 s.", "r²SCAN relaxation, 2 runs (3 atoms, 1,053 k-points, spin-polarised, 5 steps): 10 to 13 s each on 4 vCPUs (AMD EPYC).", "r²SCAN relaxation (3 atoms, 5,888 k-points, 6 steps): 11 s on 16 vCPUs (AMD EPYC).", "r²SCAN single point with band energies (3 atoms, 1,134 k-points, bands at 378 k-points): 8 s on 4 vCPUs (AMD EPYC).", "Together these used 10 vCPU-minutes."]}}